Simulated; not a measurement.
{"formula": "BaIn4", "space_group": "I4/mmm", "property": "surface energy and work function", "of": {"face": "(1 0 1)", "terminations": ["Ba, with In at 1.16 Å beneath it as cut", "In, with In at 0.61 Å and In at 1.70 Å beneath it as cut"]}, "method": {"name": "r²SCAN on a slab", "program": "dft", "known_error": "In our r²SCAN tests, work functions were 0.2 eV too low on average and up to 0.7 (37 faces of 16 crystals), and five elements' mean surface energies within 21% of measurement; compounds' are untested."}, "notes": ["The surface stress is rough: in our test on one face of a metal, it went from 0.8 to 1.9 N/m with the mesh and the thickness.", "The cut breaks 24.4 Ba–In (3.81 to 3.93 Å) and 12.2 In–In (2.97 to 3.54 Å) bonds per nm², for the two new faces together.", "The slab's two sides differ, so its energy and stress are their means, and any pair of numbers is in the order of the terminations.", "The slab is bare and stoichiometric. A learned potential (PET-OMat) chose its cut and starting positions, from which r²SCAN relaxed it, with its middle held. A reconstruction may have been missed, and no other thickness was tried."], "caution": "The crystal's structure or ground state is in some doubt; see the notes after the results.", "structure": {"cell": {"a": 5.006, "c": 12.103}, "sites": [["Ba", "2a", 0, 0, 0], ["In", "4d", 0, 0.5, 0.25], ["In", "4e", 0, 0, 0.3828]], "relaxed_in": "r²SCAN", "starting_structure": "a calculated one from the Materials Project", "slab": {"atoms": 15, "thickness_A": 13.9, "surface_cell": {"a": 5.01, "b": 7.01, "gamma": 110.9}}}, "values": {"mean_surface_energy_J_per_m2": 0.63, "work_function_eV": [2.24, 4.17], "mean_tensile_surface_stress_averaged_over_directions_N_per_m": 0.7, "outer_atoms_move_out_from_slab_middle_A": [{"Ba": -0.34}, {"In": -0.07}]}, "ground_state": {"method": "r²SCAN", "program": "dft", "energy_above_hull_meV_per_atom": 0, "magnetic_order": "none"}, "notes_on_the_results": {"notes": ["Another cut of this face gives 0.59 J/m².", "The remaining notes are on the crystal's structure and ground state.", "Learned potentials relaxed some other structures of this formula and put them higher, and DFT didn't calculate them, so one may still be lower."]}, "run_times": {"this_property": ["The learned potential PET-OMat, first guess at the structure, which DFT may not use (5 atoms): 9 s on 4 vCPUs (AMD EPYC).", "The learned potential PET-OMat, screening and relaxations of candidate slabs, 3 runs (at most 112 atoms): from 33 s (1 face) to 2.2 min (12 faces) on 16 vCPUs, summing to 3.3 min.", "r²SCAN relaxation in a fixed cell, 5 runs (cell with vacuum): from 24 s to 58 s (both of those: 15 atoms, 64 k-points, 5 steps) on 16 vCPUs (AMD EPYC), summing to 3.6 min.", "r²SCAN single point, 7 runs: from 20 s (15 atoms, 121 k-points, cell with vacuum) to 55 s (25 atoms, 64 k-points, cell with vacuum) on 16 vCPUs (AMD EPYC), summing to 4.3 min.", "r²SCAN single point, 3 runs (5 atoms): from 20 s (11×11×11 k-mesh) to 82 s (1,408 k-points) on 4 vCPUs (AMD EPYC), summing to 2.5 min.", "Together these used 3.2 vCPU-hours.", "These runs were for 5 cuts of its faces together."]}}